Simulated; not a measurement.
{"formula": "Ca2MgS3", "space_group": "P-3m1", "property": "quasiparticle band gap", "method": {"name": "G₀W₀ from r²SCAN, without phonons or spin–orbit coupling", "program": "dft", "known_error": "In our tests on 44 semiconductors without heavy atoms, none an oxide, G₀W₀ from r²SCAN missed the measured band gap by 0.15 eV on average, and was more often too wide."}, "notes": ["Excitons absorb light below this gap: by some tens of meV in a covalent semiconductor, by up to several tenths of an eV in an oxide, and by 1 to 4 eV where molecular ions or separate groups, such as NO₂⁻ or VO₄³⁻, hold them.", "The DFT code gives the quasiparticle levels, and our own scripts extrapolate them in plane waves and k-points and interpolate them onto a denser mesh of k-points."], "values": {"band_gap_eV": 4.59, "gap_type": "indirect", "valence_top_at": "Γ", "conduction_bottom_at": "M", "least_direct_gap_eV": 5.42, "least_direct_gap_at": "M", "numerical_error_eV": 0.06, "quasiparticle_weight_at_valence_top": 0.78, "quasiparticle_weight_at_conduction_bottom": 0.82, "gap_between_the_same_states_in_r²SCAN_eV": 2.97, "gap_between_the_same_states_with_bare_exchange_eV": 10.3}, "structure": {"cell": {"a": 3.913, "c": 9.589}, "sites": [["Ca", "2d", "1/3", "2/3", 0.3252], ["Mg", "1a", 0, 0, 0], ["S", "1b", 0, 0, 0.5], ["S", "2d", "1/3", "2/3", 0.8507]], "relaxed_in": "r²SCAN", "starting_structure": "a calculated one from the Open Quantum Materials Database"}, "ground_state": {"method": "r²SCAN", "program": "dft", "energy_above_hull_meV_per_atom": 26, "band_gap_eV": 2.97, "magnetic_order": "none"}, "notes_on_the_results": {"notes": ["On 72 k-points, with the screening and the empty bands cut off at 100 eV, G₀W₀'s gap is an unconverged 4.43 eV. Extrapolating the mesh, from 32 and 72 points, changes that by +0.03 eV. Extrapolating the basis, by runs with harder PAW files and cutoffs of up to 400 eV on a coarser mesh, and by a remainder that is fitted to higher cutoffs in small cells, changes it by +0.13 eV. The numerical error is about ±0.06 eV, mostly from the basis."]}, "run_times": {"this_property": ["G₀W₀@r²SCAN quasiparticle energies with their ground state, 5 runs (6 atoms): from 6 s (4 k-points, 313 bands, 100 eV screening cutoff) to 32 s (72 k-points, 313 bands, 100 eV screening cutoff) on 4 vCPUs (Intel Xeon), summing to 90 s.", "G₀W₀@r²SCAN quasiparticle energies with their ground state (6 atoms, 4 k-points, 2,334 bands, 400 eV screening cutoff): 16 s on 16 vCPUs (Intel Xeon).", "r²SCAN single point with band energies (6 atoms, 72 k-points, bands at 14 k-points): 6 s on 4 vCPUs (Intel Xeon).", "Together these used 11 vCPU-minutes."]}}